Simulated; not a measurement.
{"formula": "ZnGa2Se4", "space_group": "I-42m", "property": "spin–orbit splittings at the band edges", "method": {"name": "r²SCAN with spin–orbit coupling", "program": "dft", "known_error": "In our tests on 11 semiconductors with no atom heavier than tellurium, r²SCAN's split-off energies were typically 5% under the measured ones (in Carrier and Wei, arXiv:cond-mat/0403409), while its gaps are usually too narrow, and its spin splittings have had only one test against measurement (Sakano et al., arXiv:1205.3005)."}, "notes": ["The bands, and so the gap, were made self-consistent with spin–orbit coupling, with no atom moved.", "The remaining notes are on the crystal's structure and ground state.", "The gap in r²SCAN is typically 20 to 30% too narrow, by our tests."], "caution": "The crystal's structure or ground state is in some doubt; see the notes after the results.", "structure": {"cell": {"a": 5.463, "c": 11.28}, "sites": [["Zn", "2a", 0, 0, 0], ["Ga", "4d", 0, 0.5, 0.25], ["Se", "8i", 0.2346, 0.2346, 0.3802]], "relaxed_in": "r²SCAN", "starting_structure": "a calculated one from the Alexandria database"}, "values": {"r²SCAN_gap_without_the_coupling_eV": 1.6, "r²SCAN_gap_with_the_coupling_eV": 1.48, "valence_top_at": "Γ", "conduction_bottom_at": "Γ", "valence_split_off_energy_eV": 0.38, "valence_spin_splitting_meV": 0, "valence_spin_splitting_coefficient_α_eV_Å": "under 0.05", "conduction_spin_splitting_meV": 0, "conduction_spin_splitting_coefficient_α_eV_Å": 0.09}, "measured": ["Measured: band gap 2.44 eV (defective stannite, single crystal, 0 K, temperature-dependent optical absorption).", "Measured: band gap 2.32 eV (defective stannite, single crystal, 298 K, optical absorption)."], "ground_state": {"method": "r²SCAN", "program": "dft", "energy_above_hull_meV_per_atom": 8, "magnetic_order": "none"}, "notes_on_the_results": {"notes": ["Without the coupling, the valence edge at Γ has three levels within 252 meV. With it, the second pair of levels there lies 118 meV lower than the first, and the third 499 meV lower. That fits one threefold level which the crystal field has split, with a split-off energy of 376 meV, though the levels' orbitals weren't examined.", "Without the coupling, the conduction edge isn't a threefold level that lies clear of the other bands, so it gets no split-off energy.", "Spins at the valence edge: the band's two branches lie within 1 meV of each other. Near Γ they have no splitting that is linear in k, or one with a coefficient under 0.05 eV Å. The fit gives about 0.042, which is too small to be resolved here.", "Spins at the conduction edge: the band's two branches lie within 1 meV of each other. Near Γ they part by 2αk, with a linear coefficient α of 0.09 eV Å across [0 0 1] and next to nothing along it. The spins turn the opposite way to k as k goes round the point, in Dresselhaus's pattern. Their component along any one axis makes up at most 50% of their squared length, with each direction of k weighted by its splitting squared. Rashba's pattern makes up 0% of the spins' squared length, with the same weights.", "The remaining notes are on the crystal's structure and ground state.", "The crystal lies 8 meV per atom above another structure of this formula, one from the Materials Project in space group I-4."]}, "run_times": {"this_property": ["r²SCAN+SOC single point with band energies (7 atoms, 75 k-points, with a search for the band edges over many further k-points): 20 s on 16 vCPUs (AMD EPYC)."]}}